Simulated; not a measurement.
{"formula": "SrMg3Cl8", "space_group": "R-3m", "property": "electric field gradients and quadrupole couplings", "method": {"name": "r²SCAN+rVV10", "program": "dft", "known_error": "In our tests on 74 crystals, 83 quadrupole couplings of various elements lay typically 10% from the measured ones, and within 25% four times in five, though small ones can be far off."}, "notes": ["The gradients are for atoms at rest. Vzz is the tensor's principal value of largest size. A coupling is the size of eQVzz/h, for the isotope's tabulated quadrupole moment Q (Stone, IAEA, INDC(NDS)-0833, 2021). A site's number counts its element's sites in the structure's order.", "The remaining notes are on the crystal's structure and ground state.", "The gap of a halide in r²SCAN+rVV10 is typically 25 to 35% too narrow, by our tests."], "values": {"sites": {"Sr": {"Vzz_1e21_V_per_m2": -7.13, "asymmetry": 0.0, "isotope": "87Sr", "quadrupole_coupling_size_MHz": 52.6, "highest_NQR_line_MHz": 8.76}, "Mg": {"Vzz_1e21_V_per_m2": 0.3, "asymmetry": 0.14, "isotope": "25Mg", "quadrupole_coupling_size_MHz": 1.46, "highest_NQR_line_MHz": 0.436}, "Cl1": {"Vzz_1e21_V_per_m2": -1.36, "asymmetry": 0.0, "Vzz_axis": "along c", "isotope": "35Cl", "quadrupole_coupling_size_MHz": 2.69, "highest_NQR_line_MHz": 1.34}, "Cl2": {"Vzz_1e21_V_per_m2": -4.18, "asymmetry": 0.31, "Vzz_axis": "at 79° to its shortest bond (to Mg)", "isotope": "35Cl", "quadrupole_coupling_size_MHz": 8.26, "highest_NQR_line_MHz": 4.2}}}, "structure": {"cell": {"a": 7.252, "c": 20.566}, "sites": [["Sr", "3a", 0, 0, 0], ["Mg", "9d", 0.5, 0, 0.5], ["Cl", "6c", 0, 0, 0.2349], ["Cl", "18h", 0.1633, 0.8367, 0.0985]], "relaxed_in": "r²SCAN+rVV10", "starting_structure": "a calculated one from the Alexandria database"}, "ground_state": {"method": "r²SCAN+rVV10", "program": "dft", "energy_above_hull_meV_per_atom": 44, "magnetic_order": "none"}, "notes_on_the_results": {"notes": ["By Löwdin's projections, Cl1's p orbital along the axis of Vzz holds 1.93 electrons, and the two across it 1.90 each on average; Cl2's p orbital along the axis of Vzz holds 1.90 electrons, and the two across it 1.88 each on average. These counts move charge from anions to cations, so they compare only between sites with like neighbours, and to about 0.03 electron. In our tests an imbalance of under 0.2 electron followed the gradient poorly."]}, "run_times": {"this_property": ["r²SCAN+rVV10 single point with electric field gradients (12 atoms, 5×5×5 k-mesh): 24 s on 4 vCPUs (Intel Xeon).", "r²SCAN+rVV10 single point (12 atoms, 5×5×5 k-mesh): 23 s on 4 vCPUs (Intel Xeon).", "Together these used 3.1 vCPU-minutes."]}}